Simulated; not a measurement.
{"formula": "PbWO4", "space_group": "I4_1/a", "property": "an insulator's quasiparticle gap, as photoemission measures it", "method": {"name": "G₀W₀, starting from the crystal as relaxed in r²SCAN", "program": "dft", "settings": {"start": "PBE"}, "as_run": ["G₀W₀ from PBE, by the DFT code, on the structure that r²SCAN relaxed in the DFT code, with the screening's full dependence on frequency and without spin–orbit coupling or phonons."], "by_quantity": ["band gap, least direct gap: G₀W₀ from PBE"], "in_general": "One step of many-body perturbation theory corrects a starting functional's band edges for screened exchange and correlation. Excitons, phonons and spin–orbit coupling, which usually lower absorption edges, are left out. Started from r²SCAN it averaged 0.1 eV above 24 simple solids' measured gaps, and started from HSE06 0.3, scattering by 0.2. From r²SCAN, shallow filled d levels left gaps too narrow, by 1.4 eV in CuCl and 0.5 in ZnO, probably partly because our basis is incomplete. The DFT code calculates the quasiparticle levels. Our own scripts extrapolate them in plane waves and k-points, interpolate the corrections onto the crystal's denser bands, and for heavy atoms may estimate spin–orbit coupling from its effect in r²SCAN.", "caveats": ["One step of GW depends on its start. From PBE it usually leaves gaps too narrow, most with shallow filled d levels, or where it more than doubles PBE's gap."]}, "notes": ["G₀W₀ from PBE, by the DFT code, on the structure that r²SCAN relaxed in the DFT code, with the screening's full dependence on frequency and without spin–orbit coupling or phonons."], "caution": "Some of these results are doubtful; see the notes after them.", "values": {"band_gap_by_G₀W₀_from_PBE_in_eV": 4.88, "least_direct_gap_by_G₀W₀_from_PBE_in_eV": 5.0, "excess_of_the_least_direct_gap_over_the_band_gap_by_G₀W₀_from_PBE_in_eV": 0.12}, "structure": {"origin_choice": 2, "cell": {"a": 5.482, "c": 12.029}, "sites": [["Pb", "4a", 0, 0.25, 0.125], ["W", "4b", 0, 0.25, 0.625], ["O", "16f", 0.1412, 0.0182, 0.7073]], "relaxed_in": "r²SCAN", "starting_structure": "a measured one from the Crystallography Open Database"}, "notes_on_the_results": {"notes": ["Band gap by G₀W₀: 4.88 eV, indirect, from a point near k = (0.34, 0.4, 0) to a point near k = (0.46, 0, 0). The least direct gap is 5.00 eV, at a point near k = (0.46, 0, 0). Here k is in the reciprocal axes of the conventional cell.", "In PBE, G₀W₀'s two edge states lie 3.35 eV apart. With bare exact exchange in place of PBE's exchange and correlation they would lie 11.7 eV apart, so screening takes back 6.8 eV. The quasiparticles' weights Z are 0.77 at the top and 0.80 at the bottom.", "Convergence: 64 k-points, with the screening and the empty bands cut off at 100 eV, give an unconverged 4.67 eV. Extrapolating the mesh, from 27 and 64 points, changes that by 0.00 eV. Extrapolating the basis, by runs with harder PAW files and cutoffs of up to 260 eV on a coarser mesh, and by a remainder that is fitted to higher cutoffs in small cells, changes it by +0.21 eV. An edge lies between the mesh's points, where the correction is interpolated. The numerical error is about ±0.08 eV, mostly from the basis.", "Spin–orbit coupling narrows r²SCAN's gap by 0.25 eV."], "on_the_method": {"caveats": ["An edge lies between the mesh's points, where the correction is interpolated. The numerical error is about ±0.08 eV, mostly from the basis."], "uncertainty_of_the_calculation": {"band gap": "0.08 eV"}}}, "run_times": {"this_calculation": ["G₀W₀@PBE quasiparticle energies with their ground state, 4 runs (12 atoms): from 20 s (4 k-points, 462 bands, 100 eV screening cutoff) to 3.2 min (3×3×3 k-mesh, 462 bands, 100 eV screening cutoff) on 4 vCPUs (AMD EPYC), summing to 7.2 min.", "G₀W₀@PBE quasiparticle energies with their ground state, 2 runs (12 atoms): 5.4 min (4 k-points, 1,794 bands, 260 eV screening cutoff) and 5.7 min (4×4×4 k-mesh, 462 bands, 100 eV screening cutoff) on 16 vCPUs.", "r²SCAN single point with band energies, 2 runs (12 atoms, 75 k-points): 4 s (bands at 3 k-points) and 20 s (bands at 12 k-points) on 4 vCPUs (Intel Xeon).", "r²SCAN+SOC single point with band energies (12 atoms, 75 k-points, with a search for the band edges over many further k-points): 3.7 min on 16 vCPUs (Intel Xeon).", "Together these used 4.5 vCPU-hours."]}}